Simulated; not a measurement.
{"formula": "Ba6PdAg", "space_group": "R-3", "property": "plasma frequency and Fermi velocity", "method": {"name": "r²SCAN", "program": "The DFT code and BoltzTraP2 26.3.1", "known_error": "In our tests on 28 metals, its plasma frequencies missed the measured ones by 13% in the median and were mostly too high, most of all in the magnets Fe and FeSn, at 1.7 and 2.6 times the measured."}, "notes": ["BoltzTraP2 interpolated the bands from 604 irreducible k-points. The sums over the Fermi surface are at 300 K, without spin–orbit coupling. The plasma frequency is Drude's, unscreened. All electrons are taken to have one mean free path λ, which isn't calculated. Correlations that make electrons heavier are left out.", "These are the figures of the magnetic order that is given, and can change much with that order.", "The remaining notes are on the crystal's structure and ground state.", "r²SCAN can give a metal moments that are too large, or that the real one lacks, and can choose the wrong order."], "caution": "The crystal's structure or ground state is in some doubt; see the notes after the results.", "structure": {"cell": {"a": 8.038, "c": 23.064}, "sites": [["Ba", "18f", -0.0008, 0.3209, 0.9192], ["Pd", "3a", 0, 0, 0], ["Ag", "3b", 0, 0, 0.5]], "relaxed_in": "r²SCAN", "starting_structure": "a calculated one from the Alexandria database"}, "values": {"plasma_frequency_eV": 1.82, "rms_fermi_velocity_1e5_m_per_s": 2.83, "resistivity_times_mean_free_path_1e-16_ohm_m2": 45.4, "lowest_plasma_frequency_eV": 1.55, "highest_plasma_frequency_eV": 2.26, "resistivity_times_mean_free_path_along_best_axis_1e-16_ohm_m2": 31.0, "resistivity_times_mean_free_path_along_worst_axis_1e-16_ohm_m2": 59.2, "spin_polarisation_of_current_percent": 12}, "ground_state": {"method": "r²SCAN", "program": "dft", "energy_above_hull_meV_per_atom": null, "magnetic_order": "ferromagnetic", "kind_of_order_is_decided_in_this_method": false}, "notes_on_the_results": {"notes": ["The plasma frequency is 1.55 eV in the ab plane and 2.26 along c, with a root mean square of 1.82.", "The resistivity times λ is 59.2 × 10⁻¹⁶ Ω m² in the ab plane and 31.0 along c, with a harmonic mean of 45.4.", "The mean plasma frequency is 1.36 eV for the majority spin and 1.21 eV for the minority spin, which add in squares. In these sums the two spins have 0.36 and 0.49 states per eV and atom, with root-mean-square velocities of 3.26 and 2.46 × 10⁵ m/s. With one relaxation time, the current's spin polarisation is 12%, in favour of the majority spin.", "The remaining notes are on the crystal's structure and ground state.", "The magnetic order is undecided, since no order with opposed spins was tried."]}, "run_times": {"this_property": ["r²SCAN single point with band energies, 7 runs (8 atoms, 6×6×6 k-mesh, spin-polarised): from 40 s (bands at 78 k-points) to 64 s (bands at 320 k-points) on 16 vCPUs, summing to 6.2 min.", "BoltzTraP2, band interpolation and Boltzmann transport, 4 runs (8 atoms, 13 bands): from 5 s (36 irreducible k-points) to 7 s (604 irreducible k-points) on 4 vCPUs (AMD EPYC), summing to 23 s.", "Together these used 1.7 vCPU-hours."]}}